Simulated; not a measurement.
{"formula": "CoGeF6", "space_group": "R-3", "property": "lattice thermal conductivity", "of": {"temperature_K": 300}, "method": {"name": "the phonons' Boltzmann equation with three-phonon, four-phonon and isotope scattering but none by spins, and wave-like tunnelling between branches, on forces from r²SCAN+U", "program": "The DFT code, phono3py 4.13 and FourPhonon 1.3, with our own scripts for the force constants", "known_error": "In our test of r²SCAN near 300 K on 44 crystals that are bonded in three dimensions, it lay typically 13% above single crystals' measured values and 50% above polycrystals', and one in ten was off by a factor of 2. None of those was a metal or a magnet, or held hydrogen."}, "notes": ["The crystal is taken as perfectly ordered, and any mixing of its elements on one kind of site, as in a solid solution, would usually lower the conductivity, and greatly if their masses differ widely.", "The conductivity is a mean over directions, for the perfect lattice as it is at 0 K, whether or not that survives to this temperature.", "The force constants were fitted to the forces in 84 randomly displaced supercells, with Born charges found by perturbation theory with PBEsol+U, on the crystal as relaxed in that, with a U of 3.32 eV on Co.", "The forces are those of the antiferromagnetic state that was calculated, at 0 K. Heat that the spins carry is left out, and so is their scattering of phonons. That scattering would lower the lattice's part, above all where the spins are disordered. In our test at 300 K, MnF₂, MnO and MnTe, and NiO and Fe₂O₃ with a U, came out at 0.7 to 1.4 times their measured conductivities, but Cr₂O₃ at 3.4 times.", "The strongest bonds set the cubic forces' share, which says little of a loosely held atom.", "The carriers' medians are weighted by the heat that each mode carries, and that of the free path needn't be the product of the other two. These medians follow whichever modes still carry the heat, so more scattering can raise them.", "Branches are counted from the lowest at each wavevector.", "The phonons' mesh has 1,089 wavevectors, and a listed mode's share of the heat is that of all its equivalent wavevectors together. The modes nearest Γ also stand for the longer waves that the mesh misses, so their shares, and those of the lowest frequencies, depend on the mesh.", "Tunnelling between branches is in the conductivity, and is left out of the shares of the heat and of the medians.", "The heat capacity and the diffusivity too are the vibrations' alone.", "Wavevectors q are in the reciprocal axes of the conventional cell.", "The remaining notes are on the crystal's structure and ground state.", "In our tests on five chlorides and bromides, the gap in r²SCAN with a U was up to 1.5 eV too narrow. We have tested no fluoride, whose gap may be several eV too narrow.", "r²SCAN+U can choose the wrong magnetic order, or give one to a crystal that really has none."], "values": {"conductivity_W_per_m_K": 6.4, "conductivity_by_axis_W_per_m_K": {"a": 5.7, "b": 5.7, "c": 7.8}, "isotopically_pure_conductivity_W_per_m_K": 6.4, "conductivity_in_100_nm_grains_W_per_m_K": 4.8, "conductivity_by_axis_within_one_100_nm_grain_W_per_m_K": {"a": 4.4, "b": 4.4, "c": 5.7}, "frequency_below_which_heat_is_carried_in_100_nm_grains_cm-1": {"50%": 72, "90%": 194}, "percent_of_heat_by_the_lowest_three_branches_in_100_nm_grains": 83, "lattice_thermal_diffusivity_mm2_per_s": 2.3, "isochoric_heat_capacity_MJ_per_m3_K": 2.8, "heat_carriers": {"median_free_path_nm": 22, "median_speed_km_per_s": 3.2, "median_lifetime_ps": 6.9, "percent_of_heat_capacity_that_carries_half_the_heat": 1.8}, "frequency_below_which_heat_is_carried_cm-1": {"50%": 64, "90%": 156}, "percent_of_heat_by_frequency_cm-1": {"0 to 50": 36, "50 to 100": 46, "100 to 150": 7, "150 to 200": 4, "200 to 250": 2, "250 to 300": 1, "over 300": 5}, "percent_of_heat_by_branch": {"1": 39, "2": 32, "3": 16, "4": 1, "5": 1, "6": 2, "7 to 24": 9}, "modes_that_carry_the_most_heat": [{"branch": 1, "at": "q = (1/11, 0, 0)", "equivalent_wavevectors": 6, "frequency_cm-1": 18, "speed_km_per_s": 3.9, "lifetime_ps": 56, "percent_of_heat": 5.5}, {"branch": 2, "at": "q = (1/11, 0, 0)", "equivalent_wavevectors": 6, "frequency_cm-1": 22, "speed_km_per_s": 4.7, "lifetime_ps": 27, "percent_of_heat": 3.8}, {"branch": 3, "at": "q = (1/11, 0, 0)", "equivalent_wavevectors": 6, "frequency_cm-1": 31, "speed_km_per_s": 5.3, "lifetime_ps": 14, "percent_of_heat": 2.5}, {"branch": 2, "at": "q = (0, 1/11, 1/3)", "equivalent_wavevectors": 6, "frequency_cm-1": 30, "speed_km_per_s": 3.9, "lifetime_ps": 25, "percent_of_heat": 2.4}, {"branch": 1, "at": "q = (0, 1/11, 1/3)", "equivalent_wavevectors": 6, "frequency_cm-1": 25, "speed_km_per_s": 2.8, "lifetime_ps": 36, "percent_of_heat": 1.8}, {"branch": 3, "at": "q = (0, 0, 1/3)", "equivalent_wavevectors": 2, "frequency_cm-1": 40, "speed_km_per_s": 4.7, "lifetime_ps": 22, "percent_of_heat": 1.4}, {"branch": 1, "at": "q = (2/11, 0, 0)", "equivalent_wavevectors": 6, "frequency_cm-1": 35, "speed_km_per_s": 3.8, "lifetime_ps": 19, "percent_of_heat": 1.4}, {"branch": 2, "at": "q = (1/11, 1/11, 1/3)", "equivalent_wavevectors": 6, "frequency_cm-1": 37, "speed_km_per_s": 3.7, "lifetime_ps": 20, "percent_of_heat": 1.4}], "heat_capacity_weighted_anharmonic_linewidth_percent_of_frequency": 2.5, "cubic_forces_at_classical_thermal_displacements_percent_of_harmonic": 17, "four_phonon_percent_of_heat_carrying_phonons_scattering": 13, "tunnelling_percent_of_conductivity": 5}, "structure": {"cell": {"a": 4.989, "c": 13.224}, "sites": [["Co", "3a", 0, 0, 0], ["Ge", "3b", 0, 0, 0.5], ["F", "18f", 0.0256, 0.386, 0.2452]], "relaxed_in": "r²SCAN+U (U = 2.3 eV on Co)", "starting_structure": "a calculated one, made by putting other elements into a structure from the Materials Project or the Crystallography Open Database and relaxing it with the learned potential PET-OMat"}, "ground_state": {"method": "r²SCAN+U", "program": "dft", "energy_above_hull_meV_per_atom": 0, "magnetic_order": "antiferromagnetic"}, "notes_on_the_results": {"notes": ["The conductivity would be 15% higher without four-phonon scattering, and unchanged in the relaxation-time approximation.", "Our own correction for the longest sound waves, which phono3py's mesh samples poorly, gives 10% of the conductivity.", "The grains' walls are taken to scatter every phonon. The conductivity in grains includes 0.31 W/(m K) of tunnelling, which was calculated again with the walls' scattering added to the modes' widths. The values by axis within one grain include tunnelling.", "Tunnelling isn't calculated again for the mean values without four-phonon scattering and with one isotope of each element, but is held at 0.31 W/(m K).", "By the fitted force constants, the lowest optical mode at Γ is 134 cm⁻¹, with 100% of its kinetic energy on F; and the lowest mode of the waves that double the cell, at q = (0, 1/2, 1), is 69 cm⁻¹, with 37% of its kinetic energy on F, 32% on Ge and 31% on Co. A mode can be low because its atoms are heavy, so these shares needn't show which atom is held most loosely.", "A separate calculation of its harmonic spectrum, by frozen waves, found no imaginary mode at its own wavevectors."]}, "run_times": {"this_property": ["Drawing of randomly displaced supercells: 3 s on 4 vCPUs (AMD EPYC).", "r²SCAN+U single point, 88 runs (spin-polarised): from 14 s (48 atoms, 6 k-points) to 4.0 min (80 atoms, 6 k-points) on 16 vCPUs (AMD EPYC), summing to 82 min.", "PBEsol+U single point, 4 runs (16 atoms, spin-polarised): from 5 s (49 k-points) to 8 s (32 k-points, light settings) on 4 vCPUs (AMD EPYC), summing to 28 s.", "PBEsol+U single point (16 atoms, 242 k-points, spin-polarised): 9 s on 16 vCPUs (AMD EPYC).", "PBEsol+U search for the lowest filling of the orbitals, 2 runs (16 atoms, 16 k-points, spin-polarised, light settings): 4 to 24 s each on 4 vCPUs (AMD EPYC).", "PBEsol+U relaxation (16 atoms, 49 k-points, spin-polarised, 7 steps): 14 s on 4 vCPUs (AMD EPYC).", "PBEsol+U single point with band energies, 2 runs (16 atoms, 242 k-points, spin-polarised): 9 s (bands at 10 k-points) and 10 s (bands at 47 k-points) on 16 vCPUs (AMD EPYC).", "PBEsol+U DFPT permittivity and Born charges with their ground state (16 atoms, 49 k-points, spin-polarised): 76 s on 16 vCPUs (AMD EPYC).", "phono3py and FourPhonon, phonon Boltzmann transport with three-phonon scattering and randomly sampled four-phonon processes, after a fit of force constants to given forces (8 atoms, 1,089 three-phonon q-points): 3.5 min on 16 vCPUs (AMD EPYC).", "Together these used 23 vCPU-hours."]}}